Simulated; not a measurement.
{"formula": "K2Cr2AsSe6", "space_group": "C2/m", "property": "electric field gradients and quadrupole couplings", "method": {"name": "r²SCAN+rVV10", "program": "dft", "known_error": "In our tests on 74 crystals, none a known magnet or with a U, 83 quadrupole couplings lay typically 10% from the measured ones, but small ones can be far off, and in four salts with nearly degenerate d orbitals Fe's Mössbauer splittings were mostly 1.6 to 3 times too large."}, "notes": ["The gradients are for atoms at rest. Vzz is the tensor's principal value of largest size. A coupling is the size of eQVzz/h, for the isotope's tabulated quadrupole moment Q (Stone, IAEA, INDC(NDS)-0833, 2021). A site's number counts its element's sites in the structure's order.", "The gradients are those of the magnetic state, whose order, uneven filling of the orbitals or slight distortion can give a site a gradient or an asymmetry that the structure's symmetry forbids. Where it makes a site's atoms differ, the largest is given. An NQR line leaves out the hyperfine field of that order, which would split it.", "The remaining notes are on the crystal's structure and ground state.", "Without a U, the gap in r²SCAN+rVV10 of a compound with moments on an open d shell can be several times too narrow.", "r²SCAN+rVV10 can choose the wrong magnetic order, or give one to a crystal that really has none."], "caution": "The crystal's structure or ground state is in some doubt; see the notes after the results.", "structure": {"cell": {"a": 6.457, "b": 11.226, "c": 7.914, "beta": 105.44}, "sites": [["K", "4g", 0, 0.1645, 0], ["Cr", "4h", 0, 0.3326, 0.5], ["As", "2c", 0, 0, 0.5], ["Se", "4i", 0.2851, 0, 0.3181], ["Se", "8j", 0.2309, 0.1703, 0.6811]], "relaxed_in": "r²SCAN+rVV10", "starting_structure": "a calculated one from the Alexandria database"}, "values": {"sites": {"K": {"Vzz_1e21_V_per_m2": -2.22, "asymmetry": 0.14, "isotope": "39K", "quadrupole_coupling_size_MHz": 3.24, "highest_NQR_line_MHz": 1.62}, "Cr": {"Vzz_1e21_V_per_m2": 0.83, "asymmetry": 0.04, "isotope": "53Cr", "quadrupole_coupling_size_MHz": 3.0, "highest_NQR_line_MHz": 1.5}, "As": {"Vzz_1e21_V_per_m2": -1.43, "asymmetry": 0.34, "Vzz_axis": "towards a neighbouring Se", "isotope": "75As", "quadrupole_coupling_size_MHz": 10.7, "highest_NQR_line_MHz": 5.47}, "Se1": {"Vzz_1e21_V_per_m2": 18.1, "asymmetry": 0.31}, "Se2": {"Vzz_1e21_V_per_m2": 16.1, "asymmetry": 0.36}}}, "ground_state": {"method": "r²SCAN+rVV10", "program": "dft", "energy_above_hull_meV_per_atom": 13, "magnetic_order": "ferromagnetic", "kind_of_order_is_decided_in_this_method": false}, "notes_on_the_results": {"notes": ["By Löwdin's projections, As's p orbital along the axis of Vzz holds 0.92 electrons, and the two across it 0.90 each on average. These counts move charge from anions to cations, so they compare only between sites with like neighbours, and to about 0.03 electron. In our tests an imbalance of under 0.2 electron followed the gradient poorly.", "The remaining notes are on the crystal's structure and ground state.", "The magnetic order is undecided, since the lowest states are too close to rank with confidence."]}, "run_times": {"this_property": ["r²SCAN+rVV10 single point with electric field gradients (11 atoms, 160 k-points, spin-polarised): 35 s on 16 vCPUs (Intel Xeon).", "r²SCAN+rVV10 single point (11 atoms, 160 k-points, spin-polarised): 36 s on 16 vCPUs (Intel Xeon).", "Together these used 19 vCPU-minutes."]}}